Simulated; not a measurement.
{"formula": "BaCoSi2", "space_group": "Pmmn", "property": "relaxed structure and formation energy", "method": {"name": "r²SCAN", "program": "dft", "known_error": "On alloys and other crystals with few anions or none in our tests, it missed measured formation enthalpies by 0.05 eV per atom and volumes by 1.5% on average. Its competing phases and elements may have used any of our builds. Put on one zero, their energies agreed within 0.13 meV per atom in nine of ten, but about one magnetic run in fifty ended in another state."}, "notes": ["A learned potential took the relaxation's first steps, and DFT finished it. No distortion of lower symmetry was looked for, except any that an order of spins or orbitals brings, so the crystal may be unstable against one.", "The hull is built from a list of measured and predicted phases of these elements, in the same method. Most of those were relaxed by a learned potential and then loosely by DFT, which in a few left the potential's cell as it was.", "In our tests the cohesive energies of 22 transition metals missed by 0.4 eV per atom on average, and a compound carries its elements' errors in proportion.", "The states at the Fermi level are averaged over about 0.1 eV.", "The formation energy is relative to bcc Ba, ferromagnetic fcc Co (lower in r²SCAN than its usual form) and diamond Si.", "Our list of phases has no other structure of this formula, so none was compared.", "r²SCAN puts the magnetic metals Cr, Fe and Co too low in energy beside many of their compounds, so one that has been made can seem unstable, most of all where that element is among its competing phases. In our tests, the formation energies of CoSb, Co₂P, Zr₂Co, HfCo₂, FeGe, FeSi and Cr₃Si lay about 0.1 to 0.2 eV per atom above measured ones, but those of Pt's alloys with Cr or Fe (CrPt₃, FePt, FePt₃ and Fe₃Pt) lay about as far below."], "caution": "Some of these results are doubtful; see the notes after them.", "structure": {"origin_choice": 2, "cell": {"a": 3.872, "b": 6.454, "c": 6.472}, "sites": [["Ba", "2a", 0.25, 0.25, 0.1098], ["Co", "2b", 0.25, 0.75, 0.4212], ["Si", "4e", 0.25, 0.0547, 0.6127]], "relaxed_in": "r²SCAN", "before_relaxation": {"source": "a calculated one from the Alexandria database", "space_group": "Pmmn", "origin_choice": 2, "cell": {"a": 3.91, "b": 6.503, "c": 6.484}, "sites": [["Ba", "2a", 0.25, 0.25, 0.1107], ["Co", "2b", 0.25, 0.75, 0.4185], ["Si", "4e", 0.25, 0.0543, 0.6137]]}}, "values": {"formation_energy_eV_per_atom": -0.461, "energy_above_hull_meV_per_atom": 44, "cohesive_energy_eV_per_atom": 4.49, "band_gap_eV": 0.0, "states_at_fermi_level_per_eV_per_atom": 0.59, "unenhanced_sommerfeld_coefficient_mJ_per_K2_per_mol_of_atoms": 1.39, "density_g_per_cm3": 5.18, "volume_Å3_per_atom": 20.22, "magnetic_order": "none", "list_of_orders": [{"order": "parallel spins", "energy_meV_per_magnetic_atom": -2.5}, {"order": "no moments", "energy_meV_per_magnetic_atom": 0}], "dimensions_of_bonding": 3, "is_polar": false, "nearest_neighbours_Å": {"Co–Si": 2.32, "Ba–Si": 3.29}, "neighbours": {"Ba": "8 Si (4 at 3.29, 2 at 3.46 and 2 at 3.49 Å), 6 Co (2 at 3.60, 2 at 3.80 and 2 at 3.94 Å) and 6 Ba (2 at 3.87 and 4 at 4.02 Å)", "Co": "6 Si at 2.32 Å, 6 Ba (2 at 3.60, 2 at 3.80 and 2 at 3.94 Å) and 6 Co (2 at 3.87 and 4 at 3.90 Å)", "Si": "3 Co at 2.32 Å, 3 Si (1 at 2.52 and 2 at 2.53 Å) and 4 Ba (2 at 3.29, 1 at 3.46 and 1 at 3.49 Å)"}, "lowest_mixture_of_other_formulas": [{"formula": "BaSi", "space_group": "Cmcm", "share_of_atoms": 0.5, "formation_energy_eV_per_atom": -0.531, "structure_is_from": "the Materials Project"}, {"formula": "CoSi", "space_group": "P2_13", "share_of_atoms": 0.5, "formation_energy_eV_per_atom": -0.479, "structure_is_from": "the Materials Project"}], "energy_above_that_mixture_meV_per_atom": 44}, "notes_on_the_results": {"notes": ["The relaxed crystal is itself among the listed phases, one from Alexandria.", "This is the lowest state found from eight collinear starts. The list's distances and energies, per Co, are from rougher runs with fewer k-points, on the structure relaxed from parallel spins. With the two compared states relaxed and with the full k-points, the lowest of them loses its moments."]}, "run_times": {"relaxation_and_ground_state": ["The learned potential PET-OMat, first guess at the structure, which DFT may not use (8 atoms): 8 s on 4 vCPUs (AMD EPYC).", "r²SCAN single point, 12 runs: from 7 s (8 atoms, 192 k-points, spin-polarised, light settings) to 53 s (8 atoms, 576 k-points, spin-polarised) on 4 vCPUs, summing to 4.1 min.", "r²SCAN single point, 3 runs (spin-polarised): from 8 s (16 atoms, 96 k-points, light settings) to 11 s (8 atoms, 576 k-points) on 16 vCPUs (AMD EPYC), summing to 28 s.", "r²SCAN relaxation, 2 runs (8 atoms): 20 s (224 k-points, 6 steps) and 32 s (576 k-points, 5 steps) on 4 vCPUs (Intel Xeon).", "r²SCAN single point with band energies (8 atoms, 300 k-points, bands at 230 k-points): 12 s on 4 vCPUs (AMD EPYC).", "Together these used 29 vCPU-minutes."]}}